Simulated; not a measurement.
{"formula": "SmBO3", "space_group": "P-1", "property": "band gap", "method": {"name": "HSE06, without phonons or spin–orbit coupling", "program": "our DFT code"}, "notes": ["Real 4f levels can lie within the gap, and absorb light below it.", "Coordinates of k are in the reciprocal axes of the conventional cell.", "The remaining notes are on the crystal's structure and ground state.", "A measured crystal that otherwise matches it is reported with a distortion to a lower symmetry, which the calculated one lacks.", "A real form can lie above another if it is made at high pressure or temperature. DFT can also misrank two forms, as r²SCAN puts rutile above anatase, and hcp Co above bcc.", "Sm is calculated as trivalent, with its 4f electrons held in the core, so their moment and levels are left out. Its PAW file is pslibrary's, regenerated with an added f projector that was set by agreement with VASP."], "caution": "The crystal's structure or ground state is in some doubt; see the notes after the results.", "values": {"band_gap_eV": 6.97, "gap_type": "indirect", "valence_top_at": "Γ", "conduction_bottom_at": "zone-boundary point k = (0.5, −0.5, 0)", "least_direct_gap_eV": 7.1, "least_direct_gap_at": "Γ"}, "structure": {"cell": {"a": 6.234, "b": 6.488, "c": 6.492, "alpha": 93.09, "beta": 107.91, "gamma": 107.44}, "sites": [["Sm", "2i", 0.0589, 0.3455, 0.271], ["Sm", "2i", 0.4377, 0.2178, 0.8133], ["B", "2i", 0.0228, 0.7861, 0.2405], ["B", "2i", 0.4905, 0.2712, 0.2763], ["O", "2i", 0.0305, 0.0262, 0.7706], ["O", "2i", 0.0891, 0.3636, 0.6464], ["O", "2i", 0.1499, 0.7169, 0.1282], ["O", "2i", 0.3752, 0.3845, 0.1279], ["O", "2i", 0.3781, 0.8343, 0.7971], ["O", "2i", 0.4539, 0.2661, 0.4707]], "relaxed_in": "r²SCAN", "starting_structure": "a measured one from the Crystallography Open Database"}, "ground_state": {"method": "r²SCAN", "program": "our DFT code", "energy_above_hull_meV_per_atom": 10, "band_gap_eV": 5.81, "magnetic_order_without_4f_moments": "none"}, "notes_on_the_results": {"notes": ["The remaining notes are on the crystal's structure and ground state.", "The crystal's relaxation began in space group P1 with 20 atoms in the primitive cell, and ended within 0.03 Å of the higher symmetry of space group P-1.", "The crystal lies 10 meV per atom above another structure of this formula, one built by analogy with a form of GdBO₃, in space group C2/c."], "on_the_method": {"known_error": "In our tests on 19 crystals other than halides to which it gave over 6 eV, HSE06 missed the measured gap, mostly an edge of absorption, by 0.65 eV on average, and was usually too narrow."}}, "run_times": {"this_property": ["Our DFT code, HSE06 single point with band energies (20 atoms, 3×3×3 k-mesh, bands at 4 k-points): 98 s on 16 vCPUs (AMD EPYC)."]}}